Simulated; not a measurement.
{"formula": "BePH", "space_group": "C2/m", "property": "effective masses", "method": {"name": "r²SCAN+rVV10 without spin–orbit coupling or phonons, as the bare bands' conductivity masses, averaged over each edge's carriers at 300 K", "program": "The DFT code and BoltzTraP2 26.3.1", "known_error": "In our tests against HSE06 with spin–orbit coupling, r²SCAN's mean masses were 8% off for the electrons of 12 semiconductors and 13% off for the holes of nine, which were mostly too light."}, "notes": ["The layers lie in the ab plane.", "A carrier's mass is the harmonic mean over directions.", "The distance to the next band is the least at one k-point, among the states within 0.1 eV of the edge.", "Coordinates of k are in the reciprocal axes of the conventional cell.", "The remaining notes are on the crystal's structure and ground state.", "The gap in r²SCAN+rVV10 is typically 20 to 30% too narrow, by our tests."], "structure": {"cell": {"a": 5.059, "b": 5.46, "c": 5.518, "beta": 90.7}, "sites": [["Be", "4g", 0, 0.2152, 0], ["P", "4i", 0.2934, 0, 0.7998], ["H", "4i", 0.227, 0, 0.5506]], "relaxed_in": "r²SCAN+rVV10", "starting_structure": "a calculated one from the Alexandria database"}, "values": {"electron_mass_mₑ": 0.53, "electron_masses_by_direction_mₑ": {"along b": 0.34, "at 6° from the normal to the ab plane": 0.51, "at 6° from a": 1.3}, "electron_mass_within_layers_mₑ": 0.54, "electron_density_of_states_mass_mₑ": 0.96, "effective_density_of_conduction_states_at_300_K_per_cm3": 2.4e+19, "conduction_bottom_at": "near k = (0.06, 1, −0.01)", "distance_to_the_next_conduction_band_eV": 0.45, "hole_mass_mₑ": 1.8, "hole_masses_by_direction_mₑ": {"along b": 1.2, "at 13° from a": 1.5, "at 13° from the normal to the ab plane": 5.9}, "hole_mass_within_layers_mₑ": 1.4, "hole_density_of_states_mass_mₑ": 3.3, "effective_density_of_valence_states_at_300_K_per_cm3": 1.5e+20, "valence_top_at": "near k = (0.02, 0.13, 0.04)", "distance_to_the_next_valence_band_eV": 0.15}, "ground_state": {"method": "r²SCAN+rVV10", "program": "dft", "energy_above_hull_meV_per_atom": 67, "magnetic_order": "none"}, "run_times": {"this_property": ["r²SCAN+rVV10 single point with band energies, 4 runs (6 atoms, 108 k-points): from 4 s (bands at 2 k-points) to 9 s (bands at 250 k-points) on 4 vCPUs (Intel Xeon), summing to 29 s.", "r²SCAN+rVV10 single point with band energies, 2 runs (6 atoms, 108 k-points, bands at 320 k-points): 2 to 4 s each on 16 vCPUs.", "BoltzTraP2, band interpolation and Boltzmann transport (6 atoms, 3 bands, 674 irreducible k-points): 13 s on 4 vCPUs (AMD EPYC).", "Together these used 4.4 vCPU-minutes."]}}